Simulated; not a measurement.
{"formula": "FeThBr6", "space_group": "C2/c", "property": "refractive index and optical absorption", "method": {"name": "r²SCAN+U+rVV10 by independent particles, moved to HSE06's gap, without excitons, local fields, phonons or spin–orbit coupling", "program": "dft", "known_error": "We have no test on magnets, and in our tests on 54 other crystals with direct gaps over 1.2 eV, it missed the refractive index measured below the gap by 3% on average."}, "notes": ["In a magnet one shift for all transitions is crude, and those within an ion's own shell, which colour many such crystals, are missing. Local fields would lower the index and the absorption most for light polarised perpendicular to its layers. In our tests on four layered semiconductors, that index less the one within the layers was 0.2 to 0.6 too high, so a large birefringence may be half the real one, and a small one many times too small or of the wrong sign.", "The onsets share the error of HSE06's gap. In our tests on 44 magnetic insulators of 3d metals, HSE06 missed the measured gap, mostly an edge of absorption, by 0.7 eV on average, and was usually too wide.", "Coordinates of k are in the reciprocal axes of the conventional cell.", "The remaining notes are on the crystal's structure and ground state.", "The crystal's structure is within 0.1 Å of space group P-31c.", "In our tests on five chlorides and bromides, the gap in r²SCAN with a U was up to 1.5 eV too narrow.", "r²SCAN+U+rVV10 can choose the wrong magnetic order, or give one to a crystal that really has none.", "With a U, an order of the d orbitals can distort a crystal far more than it really does."], "structure": {"cell": {"a": 6.874, "b": 11.857, "c": 12.766, "beta": 90.17}, "sites": [["Fe", "4e", 0, 0.0011, 0.25], ["Th", "4e", 0, 0.6636, 0.25], ["Br", "8f", 0.1527, 0.1574, 0.1276], ["Br", "8f", 0.1548, 0.156, 0.6284], ["Br", "8f", 0.1863, 0.4999, 0.6239]], "relaxed_in": "r²SCAN+U+rVV10 (U = 2.5 eV on Fe)", "starting_structure": "a guess, made by putting other elements into a structure that a learned potential had relaxed, and scaling its cell"}, "values": {"refractive_index_at_long_wavelengths": 1.95, "electronic_permittivity": 3.79, "refractive_index_at_589_nm": 2.0, "refractive_index_at_589_nm_by_polarisation": {"at 11° from c": 1.97, "at 35° from b": 2.02, "at 36° from a": 2.02}, "birefringence_at_long_wavelengths": 0.045, "birefringence_at_589_nm": 0.053, "abbe_number": 24, "onset_of_direct_absorption_at_1_per_μm_eV": 4.2, "onset_above_band_gap_eV": 0.55, "onset_of_direct_absorption_at_10_per_μm_eV": 4.61, "direct_absorption_at_589_nm_per_μm": 0, "efficiency_of_an_ideal_solar_cell_0.5_μm_thick_by_direct_absorption_percent": 0.1}, "ground_state": {"method": "r²SCAN+U+rVV10", "program": "dft", "energy_above_hull_meV_per_atom": 51, "magnetic_order": "antiferromagnetic"}, "notes_on_the_results": {"notes": ["Every transition is moved up by 0.65 eV, which makes the least direct gap 3.68 eV, as in HSE06. The band gap in HSE06 is 3.66 eV, and without phonons nothing is absorbed between the two.", "The transition across r²SCAN+U+rVV10's least direct gap, at a point near k = (0.5, 0.04, 0.22), is forbidden or nearly so: its Kane energy 2|p|²/m is under 0.01 eV. The first transition at that point whose mean Kane energy is 1 eV or more lies 2.25 eV higher.", "Direct absorption that is under 1 per μm, but can still matter in a thick piece, begins at the least direct gap of 3.68 eV.", "Some polarisation reaches 1 per μm at 4.05 eV, and at 4.26 eV all of them do, a spread of 0.21 eV. The first polarisation lies at 17° from c and the last along b, 90° apart. In between, the strongest absorption falls back to 1.1 per μm, at 4.19 eV.", "Up to 11 eV, the mean ε₂, smoothed by 0.1 eV, has peaks of 4.6 at 6.0 eV and 6.0 at 9.0 eV.", "The remaining notes are on the crystal's structure and ground state.", "The crystal's relaxation began in space group P-31c with 16 atoms in the primitive cell, and didn't keep that symmetry."]}, "run_times": {"this_property": ["HSE06 single point with band energies (16 atoms, 12 k-points, bands at 6 k-points, spin-polarised): 3.3 min on 16 vCPUs (Intel Xeon).", "r²SCAN+U+rVV10 single point with independent-particle optics (16 atoms, 75 k-points, 194 bands, k·p interpolation between the k-points, spin-polarised): 3.4 min on 16 vCPUs (Intel Xeon).", "r²SCAN+U+rVV10 single point with independent-particle optics (16 atoms, 75 k-points, 1 k-point for the optics, 71 empty bands, spin-polarised): 94 s on 16 vCPUs (Intel Xeon).", "Together these used 2.2 vCPU-hours."]}}